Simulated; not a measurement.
{"formula": "C11H14N2O6S", "space_group": "P2_1", "property": "effective masses", "method": {"name": "r²SCAN+rVV10 without spin–orbit coupling or phonons, as the bare bands' conductivity masses, averaged over each edge's carriers at 300 K", "program": "The DFT code and BoltzTraP2 26.3.1"}, "notes": ["A carrier's mass is the harmonic mean over directions.", "The distance to the next band is the least at one k-point, among the states within 0.1 eV of the edge.", "Values are capped at 50 mₑ. A heavier mass is only rough, and the interpolation's noise can make it far too light.", "Coordinates of k are in the reciprocal axes of the conventional cell.", "The remaining notes are on the crystal's structure and ground state.", "In a crystal of molecules, the gap in r²SCAN+rVV10 was typically 35 to 45% narrower than by G₀W₀ in our tests."], "caution": "Some of these results are doubtful; see the notes after them.", "values": {"electron_mass_mₑ": 3.0, "electron_masses_by_direction_mₑ": {"along b": 2.1, "at 9° from a": 2.4, "at 9° from the normal to the ab plane": 9.7}, "electron_density_of_states_mass_mₑ": 2.8, "effective_density_of_conduction_states_at_300_K_per_cm3": 1.1e+20, "conduction_bottom_at": "zone-boundary point k = (0.5, 0, 0)", "distance_to_the_next_conduction_band_eV": 0.21, "hole_mass_mₑ": 12, "hole_masses_by_direction_mₑ": {"along a": 4.2, "normal to the ab plane": "over 50", "along b": "over 50"}, "hole_density_of_states_mass_mₑ": 14, "effective_density_of_valence_states_at_300_K_per_cm3": 1.3e+21, "valence_top_at": "zone-boundary point k = (0.5, 0, −0.5)", "distance_to_the_next_valence_band_eV": 0.0}, "structure": {"cell": {"a": 7.04, "b": 8.991, "c": 10.821, "beta": 107.37}, "sites": [["C", "2a", 0.004, 0, 0.4471], ["C", "2a", 0.0227, 0.6102, 0.9247], ["C", "2a", 0.0543, 0.391, 0.6488], ["C", "2a", 0.0791, 0.7809, 0.3403], ["C", "2a", 0.1814, 0.4888, 0.9524], ["C", "2a", 0.1943, 0.9973, 0.5318], ["C", "2a", 0.2713, 0.7787, 0.4243], ["C", "2a", 0.3028, 0.4925, 0.097], ["C", "2a", 0.3299, 0.888, 0.5202], ["C", "2a", 0.3478, 0.2829, 0.3994], ["C", "2a", 0.468, 0.3797, 0.1193], ["H", "2a", 0.0316, 0.6955, 0.2668], ["H", "2a", 0.1009, 0.5845, 0.5441], ["H", "2a", 0.1056, 0.3813, 0.9324], ["H", "2a", 0.2347, 0.1555, 0.0584], ["H", "2a", 0.2052, 0.462, 0.1544], ["H", "2a", 0.2113, 0.3085, 0.3235], ["H", "2a", 0.2422, 0.0792, 0.6083], ["H", "2a", 0.2356, 0.8573, 0.8511], ["H", "2a", 0.3203, 0.2839, 0.4933], ["H", "2a", 0.3217, 0.0405, 0.8487], ["H", "2a", 0.3637, 0.6035, 0.1241], ["H", "2a", 0.373, 0.6925, 0.4144], ["H", "2a", 0.3835, 0.6034, 0.8698], ["H", "2a", 0.4032, 0.1745, 0.3803], ["O", "2a", 0.0351, 0.7249, 0.8676], ["O", "2a", 0.1242, 0.0783, 0.0284], ["O", "2a", 0.3344, 0.2433, 0.805], ["O", "2a", 0.4299, 0.4547, 0.687], ["O", "2a", 0.4304, 0.2433, 0.1089], ["O", "2a", 0.4867, 0.3976, 0.3948], ["N", "2a", 0.3094, 0.5049, 0.8712], ["N", "2a", 0.3484, 0.9299, 0.8556], ["S", "2a", 0.2988, 0.3927, 0.7531]], "relaxed_in": "r²SCAN+rVV10", "starting_structure": "a measured one from the Crystallography Open Database"}, "ground_state": {"method": "r²SCAN+rVV10", "program": "dft", "energy_above_hull_meV_per_atom": 210, "magnetic_order": "none"}, "notes_on_the_results": {"notes": ["The valence band comes within 0.02 eV of its top at the zone-boundary point k = (0.5, 0, 0) too.", "Holes, whose edge lies at the zone-boundary point k = (0.5, 0, −0.5): 4.22 mₑ along a, 120 normal to the ab plane and 250 along b, with a harmonic mean of 12.0. Their band comes within 0.02 eV of that edge at the zone-boundary point k = (0.5, 0, 0), where the gap counts as direct. Their density-of-states mass, with all bands and valleys, is 13.6 mₑ. At the edge's own wavevector, the next band lies 0.01 eV lower. Among the states within 0.1 eV of the edge, that vertical distance falls to zero."], "on_the_method": {"known_error": "We have no test on crystals of molecules or on bands as narrow as its holes', whose masses depend strongly on the functional, and whose real carriers often hop as small polarons."}}, "run_times": {"this_property": ["r²SCAN+rVV10 single point with band energies, 5 runs (68 atoms, 16 k-points): from 18 s (bands at 32 k-points) to 1.8 min (bands at 202 k-points) on 16 vCPUs, summing to 5.4 min.", "BoltzTraP2, band interpolation and Boltzmann transport (68 atoms, 6 bands, 266 irreducible k-points): 3 s on 4 vCPUs (AMD EPYC).", "Together these used 86 vCPU-minutes."]}}